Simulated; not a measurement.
{"formula": "Sr2Hf7O16", "space_group": "R-3", "property": "lattice thermal conductivity", "of": {"temperature_K": 300}, "method": {"name": "the phonons' Boltzmann equation with three-phonon, four-phonon and isotope scattering, and wave-like tunnelling between branches, on forces from r²SCAN", "program": "The DFT code, phono3py 4.13 and FourPhonon 1.3, with our own scripts for the force constants", "known_error": "In our test of r²SCAN near 300 K on 44 crystals that are bonded in three dimensions, it lay typically 13% above single crystals' measured values and 50% above polycrystals', and one in ten was off by a factor of 2."}, "notes": ["The crystal is taken as perfectly ordered, and any mixing of its elements on one kind of site, as in a solid solution, would usually lower the conductivity, and greatly if their masses differ widely.", "The conductivity is a mean over directions, for the perfect lattice as it is at 0 K, whether or not that survives to this temperature.", "The force constants were fitted to the forces in 56 randomly displaced supercells, with Born charges found by perturbation theory with r²SCAN.", "The strongest bonds set the cubic forces' share, which says little of a loosely held atom.", "The carriers' medians are weighted by the heat that each mode carries, and that of the free path needn't be the product of the other two. These medians follow whichever modes still carry the heat, so more scattering can raise them.", "Branches are counted from the lowest at each wavevector.", "The phonons' mesh has 225 wavevectors, and a listed mode's share of the heat is that of all its equivalent wavevectors together. The modes nearest Γ also stand for the longer waves that the mesh misses, so their shares, and those of the lowest frequencies, depend on the mesh.", "Tunnelling between branches is in the conductivity, and is left out of the shares of the heat and of the medians.", "The grains' walls are taken to scatter every phonon.", "An element's sites are numbered in the order in which the structure lists them.", "Wavevectors q are in the reciprocal axes of the conventional cell.", "The values leave out spin–orbit coupling.", "The remaining notes are on the crystal's structure and ground state.", "The gap in r²SCAN is typically 20 to 30% too narrow, by our tests."], "values": {"conductivity_W_per_m_K": 5.9, "conductivity_by_axis_W_per_m_K": {"a": 5.5, "b": 5.5, "c": 6.6}, "isotopically_pure_conductivity_W_per_m_K": 5.9, "conductivity_in_100_nm_grains_W_per_m_K": 3.8, "frequency_below_which_heat_is_carried_in_100_nm_grains_cm-1": {"50%": 74, "90%": 171}, "percent_of_heat_by_the_lowest_three_branches_in_100_nm_grains": 65, "lattice_thermal_diffusivity_mm2_per_s": 2.3, "isochoric_heat_capacity_MJ_per_m3_K": 2.57, "heat_carriers": {"median_free_path_nm": 43, "median_speed_km_per_s": 3.1, "median_lifetime_ps": 13, "percent_of_heat_capacity_that_carries_half_the_heat": 0.62}, "frequency_below_which_heat_is_carried_cm-1": {"50%": 56, "90%": 145}, "percent_of_heat_by_frequency_cm-1": {"0 to 20": 6, "20 to 40": 14, "40 to 60": 30, "60 to 80": 25, "80 to 100": 7, "100 to 120": 3, "120 to 140": 4, "140 to 160": 4, "160 to 180": 2, "180 to 200": 1, "over 200": 5}, "percent_of_heat_by_branch": {"1": 19, "2": 35, "3": 23, "4": 3, "5": 2, "6": 1, "7 to 75": 17}, "modes_that_carry_the_most_heat": [{"branch": 2, "at": "q = (1/5, 0, 0)", "equivalent_wavevectors": 6, "frequency_cm-1": 41, "speed_km_per_s": 3.2, "lifetime_ps": 50, "percent_of_heat": 7.6}, {"branch": 3, "at": "q = (0, 0, 1/3)", "equivalent_wavevectors": 2, "frequency_cm-1": 26, "speed_km_per_s": 6.2, "lifetime_ps": 140, "percent_of_heat": 6.9}, {"branch": 2, "at": "q = (0, 1/5, 1/3)", "equivalent_wavevectors": 6, "frequency_cm-1": 43, "speed_km_per_s": 3.1, "lifetime_ps": 36, "percent_of_heat": 4.8}, {"branch": 2, "at": "q = (1/5, 0, 1/3)", "equivalent_wavevectors": 6, "frequency_cm-1": 42, "speed_km_per_s": 3.1, "lifetime_ps": 29, "percent_of_heat": 3.7}, {"branch": 3, "at": "q = (1/5, 0, 0)", "equivalent_wavevectors": 6, "frequency_cm-1": 70, "speed_km_per_s": 5.3, "lifetime_ps": 8.9, "percent_of_heat": 3.7}, {"branch": 3, "at": "q = (1/5, 0, 1/3)", "equivalent_wavevectors": 6, "frequency_cm-1": 74, "speed_km_per_s": 5.2, "lifetime_ps": 8.9, "percent_of_heat": 3.2}, {"branch": 2, "at": "q = (0, 0, 1/3)", "equivalent_wavevectors": 2, "frequency_cm-1": 14, "speed_km_per_s": 3.4, "lifetime_ps": 210, "percent_of_heat": 3.1}, {"branch": 1, "at": "q = (0, 0, 1/3)", "equivalent_wavevectors": 2, "frequency_cm-1": 14, "speed_km_per_s": 3.4, "lifetime_ps": 210, "percent_of_heat": 3.1}], "heat_capacity_weighted_anharmonic_linewidth_percent_of_frequency": 2.4, "cubic_forces_at_classical_thermal_displacements_percent_of_harmonic": 13, "four_phonon_percent_of_heat_carrying_phonons_scattering": 4, "tunnelling_percent_of_conductivity": 11}, "structure": {"cell": {"a": 6.376, "c": 26.664}, "sites": [["Sr", "6c", 0, 0, 0.3337], ["Hf", "3a", 0, 0, 0], ["Hf", "18f", 0.0022, 0.3703, 0.8848], ["O", "6c", 0, 0, 0.2362], ["O", "6c", 0, 0, 0.4296], ["O", "18f", 0.0053, 0.2785, 0.9574], ["O", "18f", 0.0129, 0.2864, 0.1367]], "relaxed_in": "r²SCAN", "starting_structure": "a calculated one from the Materials Project"}, "ground_state": {"method": "r²SCAN", "program": "dft", "energy_above_hull_meV_per_atom": 4, "magnetic_order": "none"}, "notes_on_the_results": {"notes": ["The conductivity would be 4% higher without four-phonon scattering, and unchanged in the relaxation-time approximation.", "Our own correction for the longest sound waves, which phono3py's mesh samples poorly, gives 2% of the conductivity.", "Tunnelling isn't calculated again for the mean values without four-phonon scattering, with one isotope of each element and in grains, but is held at 0.64 W/(m K).", "By the fitted force constants, the lowest optical mode at Γ is 97 cm⁻¹, moving the atoms mostly perpendicular to c, with 49% of its kinetic energy on Hf (25% on Hf1 and 23% on Hf2) and 44% on Sr; and the lowest mode of the waves that double the cell, at q = (0, 0, 3/2), is 55 cm⁻¹, moving the atoms mostly perpendicular to c, with 87% of its kinetic energy on Hf (87% on Hf2) and 13% on O.", "A separate calculation of its harmonic spectrum, by frozen waves, found no imaginary mode at its own wavevectors."]}, "run_times": {"this_property": ["Drawing of randomly displaced supercells: 2 s on 4 vCPUs (AMD EPYC).", "r²SCAN single point, 60 runs: from 21 s (100 atoms, 2 k-points) to 5.5 min (100 atoms, 4 k-points) on 4 vCPUs, summing to 85 min.", "r²SCAN DFPT permittivity and Born charges with their ground state (25 atoms, 32 k-points, further k-points of its own for the field's response): 36 s on 4 vCPUs (AMD EPYC 9R45).", "phono3py and FourPhonon, phonon Boltzmann transport with three-phonon scattering and randomly sampled four-phonon processes, after a fit of force constants to given forces (25 atoms, 225 three-phonon q-points): 5.1 min on 16 vCPUs (AMD EPYC).", "Together these used 7.1 vCPU-hours."]}}